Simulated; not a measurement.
{"formula": "Hf5MoIn2", "space_group": "I4/mmm", "property": "plasma frequency and Fermi velocity", "method": {"name": "r²SCAN", "program": "The DFT code and BoltzTraP2 26.3.1", "known_error": "In our tests on 28 metals, its plasma frequencies missed the measured ones by 13% in the median and were mostly too high, most of all in the magnets Fe and FeSn, at 1.7 and 2.6 times the measured."}, "notes": ["BoltzTraP2 interpolated the bands from 2065 irreducible k-points. The sums over the Fermi surface are at 300 K, without spin–orbit coupling. The plasma frequency is Drude's, unscreened. All electrons are taken to have one mean free path λ, which isn't calculated. Correlations that make electrons heavier are left out.", "These are the figures of the magnetic order that is given, and can change much with that order.", "The remaining notes are on the crystal's structure and ground state.", "r²SCAN can give a metal moments that are too large, or that the real one lacks, and can choose the wrong order."], "caution": "The crystal's structure or ground state is in some doubt; see the notes after the results.", "values": {"plasma_frequency_eV": 2.69, "rms_fermi_velocity_1e5_m_per_s": 3.03, "resistivity_times_mean_free_path_1e-16_ohm_m2": 22.3, "lowest_plasma_frequency_eV": 2.36, "highest_plasma_frequency_eV": 2.83, "resistivity_times_mean_free_path_along_best_axis_1e-16_ohm_m2": 20.4, "resistivity_times_mean_free_path_along_worst_axis_1e-16_ohm_m2": 27.4}, "structure": {"cell": {"a": 4.992, "c": 13.4}, "sites": [["Hf", "2a", 0, 0, 0], ["Hf", "8g", 0, 0.5, 0.117], ["Mo", "2b", 0, 0, 0.5], ["In", "4e", 0, 0, 0.2504]], "relaxed_in": "r²SCAN", "starting_structure": "a calculated one from the Alexandria database"}, "ground_state": {"method": "r²SCAN", "program": "dft", "energy_above_hull_meV_per_atom": 85, "magnetic_order": "antiferromagnetic", "kind_of_order_is_decided_in_this_method": false}, "notes_on_the_results": {"notes": ["The plasma frequency is 2.83 eV in the ab plane and 2.36 along c, with a root mean square of 2.69. On their own k-mesh, these sums have 0.63 states per eV and atom at the Fermi level.", "The resistivity times λ is 20.4 × 10⁻¹⁶ Ω m² in the ab plane and 27.4 along c, with a harmonic mean of 22.3.", "The remaining notes are on the crystal's structure and ground state.", "The magnetic order is undecided, since the lowest states are too close to rank with confidence."]}, "run_times": {"this_property": ["r²SCAN single point with band energies, 13 runs (16 atoms, 256 k-points, spin-polarised): from 2.8 min (bands at 115 k-points) to 15 min (bands at 516 k-points) on 16 vCPUs, summing to 2.0 h.", "BoltzTraP2, band interpolation and Boltzmann transport, 5 runs (16 atoms, 22 bands): from 4 s (52 irreducible k-points) to 26 s (2,065 irreducible k-points) on 4 vCPUs (AMD EPYC), summing to 49 s.", "Together these used 32 vCPU-hours."]}}